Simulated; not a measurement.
{"material": "amorphous Ti₀.₇Ga₀.₃O₁.₈₅ on 4H-SiC", "family": "amorphous insulators on GaN and silicon carbide", "design": {"channel": "4H-SiC", "host": "Ti", "guest": "Ga", "share": 0.3, "nitrogen": 0}, "what": "one periodic stack of amorphous Ti₀.₇Ga₀.₃O₁.₈₅ and 4H-SiC(0001), with two interfaces", "formula": "Ga10Ti24C120H24O75Si120", "method": "Quenched from the melt with the learned potential PET-MAD, and partly relaxed in r²SCAN with the channel's inner planes held. The barriers use this stack's line-up, HSE06 edges for the channel, and dielectric-dependent PBE0 edges for the vibrating glass. The channel is two mirrored halves, whose backs are capped with hydrogen and face each other across a gap.", "check_against_measurements": {"summary": "Barriers for holes were compared with 18 photoemission values from three groups, mostly of simple oxides on GaN. A change of insulator within one group's values was 0.63 eV off, against 1.03 eV for predicting no change, but among the metal oxides alone it was hardly better than predicting no change. Barriers for electrons failed the same check (1.6 eV off, no better than no change), and oxynitrides, the interface's own dipole and the other properties are unchecked.", "properties": {"barrier for holes": {"bar": "missed, with an error in a change of 0.63 eV, where 0.5 was allowed and predicting no change gives 1.03", "least_change_taken_as_resolved": "0.65 eV"}}, "failed": {"barrier for electrons": "an error in a change of 1.63 eV, against a bar of 0.50 and 1.60 for predicting no change"}}, "known_limit": "Against 12 measured cases on GaN and SiC, ten of this method's conduction edges were within about 0.8 eV, as often high as low. MgO's was about 3 eV too low, and that of an oxide of Al and Ti 1.5 eV too high. So a change in the barrier for electrons between insulators was no better than predicting none.", "caveats": ["By our own rule, a cell is partly crystallised if its cations' strongest Bragg peak is over half a perfect crystal's. Glassy ones have 0.15 to 0.4 of it, and some lie between.", "The hybrid's gaps of these glasses can miss those of real films by about 2 eV either way. Silica's is 9.9 eV against a measured 8.9 (Afanas'ev and Stesmans, 2000), and MgO's barriers on GaN are 2.3 eV for holes and 0.1 for electrons, against a measured 1.2 and 2.8 (Supardan and colleagues, 2019)."], "quench_ps": 14.1, "partly_crystallised": false, "strongest_bragg_peak_of_the_cations": 0.317, "barriers_ev": {"electrons": -0.174, "holes": 2.057}, "r2scan_gap_at_one_k_point_ev": 1.859, "largest_force_left_ev_angstrom": 0.225, "structure_from_learned_potential": {"lattice_angstrom": [[9.228, 5.328, 0.0], [-9.228, 5.328, 0.0], [0.0, 0.0, 45.087]], "sites_fractional": [["Si", 0.9992, 0.5004, 0.6083], ["Si", 0.168, 0.8349, 0.6087], ["Si", 0.0012, 0.0028, 0.6077], ["Si", 0.1714, 0.3342, 0.6084], ["Si", 0.3332, 0.6617, 0.6096], ["Si", 0.3314, 0.1638, 0.6078], ["Si", 0.5013, 0.5014, 0.608], ["Si", 0.6712, 0.8322, 0.6082], ["Si", 0.4974, 0.9996, 0.6076], ["Si", 0.6691, 0.3316, 0.6078], ["Si", 0.8338, 0.6631, 0.607], ["Si", 0.8307, 0.1622, 0.6077], ["C", 0.168, 0.6662, 0.595], ["C", 0.3333, 0.9996, 0.5932], ["C", 0.1675, 0.1671, 0.5934], ["C", 0.3345, 0.4992, 0.5935], ["C", 0.5009, 0.832, 0.5957], ["C", 0.5009, 0.3324, 0.595], ["C", 0.668, 0.6659, 0.5934], ["C", 0.8338, 0.9992, 0.5933], ["C", 0.666, 0.1645, 0.5936], ["C", 0.8334, 0.4978, 0.593], ["C", 0.9998, 0.8336, 0.5946], ["C", 0.0005, 0.3319, 0.5955], ["Si", 0.1671, 0.6666, 0.5527], ["Si", 0.3332, 0.9999, 0.5519], ["Si", 0.1669, 0.1669, 0.552], ["Si", 0.3334, 0.4998, 0.5521], ["Si", 0.4999, 0.8328, 0.5528], ["Si", 0.5001, 0.3332, 0.5525], ["Si", 0.6667, 0.6666, 0.5519], ["Si", 0.8333, 0.9997, 0.5519], ["Si", 0.6664, 0.1663, 0.5519], ["Si", 0.8333, 0.4996, 0.5517], ["Si", 0.0, 0.8335, 0.5524], ["Si", 0.0002, 0.3331, 0.5527], ["C", 0.1667, 0.5, 0.5381], ["C", 0.3333, 0.8333, 0.5381], ["C", 0.1667, 1.0, 0.5381], ["C", 0.3333, 0.3333, 0.5381], ["C", 0.5, 0.6667, 0.5381], ["C", 0.5, 0.1667, 0.5381], ["C", 0.6667, 0.5, 0.5381], ["C", 0.8333, 0.8333, 0.5381], ["C", 0.6667, 1.0, 0.5381], ["C", 0.8333, 0.3333, 0.5381], ["C", 0.0, 0.6667, 0.5381], ["C", 0.0, 0.1667, 0.5381], ["Si", 0.1667, 0.5, 0.4961], ["Si", 0.3333, 0.8333, 0.4961], ["Si", 0.1667, 1.0, 0.4961], ["Si", 0.3333, 0.3333, 0.4961], ["Si", 0.5, 0.6667, 0.4961], ["Si", 0.5, 0.1667, 0.4961], ["Si", 0.6667, 0.5, 0.4961], ["Si", 0.8333, 0.8333, 0.4961], ["Si", 0.6667, 1.0, 0.4961], ["Si", 0.8333, 0.3333, 0.4961], ["Si", 0.0, 0.6667, 0.4961], ["Si", 0.0, 0.1667, 0.4961], ["C", 0.1667, 0.6667, 0.4821], ["C", 0.3333, 0.0, 0.4821], ["C", 0.1667, 0.1667, 0.4821], ["C", 0.3333, 0.5, 0.4821], ["C", 0.5, 0.8333, 0.4821], ["C", 0.5, 0.3333, 0.4821], ["C", 0.6667, 0.6667, 0.4821], ["C", 0.8333, 0.0, 0.4821], ["C", 0.6667, 0.1667, 0.4821], ["C", 0.8333, 0.5, 0.4821], ["C", 0.0, 0.8333, 0.4821], ["C", 0.0, 0.3333, 0.4821], ["Si", 0.1667, 0.6667, 0.4403], ["Si", 0.3333, 0.0, 0.4403], ["Si", 0.1667, 0.1667, 0.4403], ["Si", 0.3333, 0.5, 0.4403], ["Si", 0.5, 0.8333, 0.4403], ["Si", 0.5, 0.3333, 0.4403], ["Si", 0.6667, 0.6667, 0.4403], ["Si", 0.8333, 0.0, 0.4403], ["Si", 0.6667, 0.1667, 0.4403], ["Si", 0.8333, 0.5, 0.4403], ["Si", 0.0, 0.8333, 0.4403], ["Si", 0.0, 0.3333, 0.4403], ["C", 1.0, 0.5, 0.4264], ["C", 0.1667, 0.8333, 0.4264], ["C", 0.0, 0.0, 0.4264], ["C", 0.1667, 0.3333, 0.4264], ["C", 0.3333, 0.6667, 0.4264], ["C", 0.3333, 0.1667, 0.4264], ["C", 0.5, 0.5, 0.4264], ["C", 0.6667, 0.8333, 0.4264], ["C", 0.5, 1.0, 0.4264], ["C", 0.6667, 0.3333, 0.4264], ["C", 0.8333, 0.6667, 0.4264], ["C", 0.8333, 0.1667, 0.4264], ["Si", 1.0, 0.5, 0.3844], ["Si", 0.1667, 0.8333, 0.3844], ["Si", 0.0, 0.0, 0.3844], ["Si", 0.1667, 0.3333, 0.3844], ["Si", 0.3333, 0.6667, 0.3844], ["Si", 0.3333, 0.1667, 0.3844], ["Si", 0.5, 0.5, 0.3844], ["Si", 0.6667, 0.8333, 0.3844], ["Si", 0.5, 1.0, 0.3844], ["Si", 0.6667, 0.3333, 0.3844], ["Si", 0.8333, 0.6667, 0.3844], ["Si", 0.8333, 0.1667, 0.3844], ["C", 0.1667, 0.6667, 0.3704], ["C", 0.3333, 0.0, 0.3704], ["C", 0.1667, 0.1667, 0.3704], ["C", 0.3333, 0.5, 0.3704], ["C", 0.5, 0.8333, 0.3704], ["C", 0.5, 0.3333, 0.3704], ["C", 0.6667, 0.6667, 0.3704], ["C", 0.8333, 0.0, 0.3704], ["C", 0.6667, 0.1667, 0.3704], ["C", 0.8333, 0.5, 0.3704], ["C", 0.0, 0.8333, 0.3704], ["C", 0.0, 0.3333, 0.3704], ["H", 0.1667, 0.6667, 0.3467], ["H", 0.3333, 0.0, 0.3467], ["H", 0.1667, 0.1667, 0.3467], ["H", 0.3333, 0.5, 0.3467], ["H", 0.5, 0.8333, 0.3467], ["H", 0.5, 0.3333, 0.3467], ["H", 0.6667, 0.6667, 0.3467], ["H", 0.8333, 0.0, 0.3467], ["H", 0.6667, 0.1667, 0.3467], ["H", 0.8333, 0.5, 0.3467], ["H", 0.0, 0.8333, 0.3467], ["H", 0.0, 0.3333, 0.3467], ["Si", 0.9977, 0.5024, 0.999], ["Si", 0.1636, 0.8338, 0.0027], ["Si", 0.9932, 0.9978, 0.9991], ["Si", 0.1598, 0.3286, 0.9996], ["Si", 0.3294, 0.6648, 0.9997], ["Si", 0.3274, 0.1619, 0.0008], ["Si", 0.4922, 0.4946, 0.0007], ["Si", 0.662, 0.8342, 0.0008], ["Si", 0.4937, 0.9989, 0.9995], ["Si", 0.6625, 0.3341, 0.0001], ["Si", 0.8253, 0.6656, 0.9985], ["Si", 0.8304, 0.1668, 0.9995], ["C", 0.1637, 0.666, 0.0146], ["C", 0.3305, 0.9991, 0.0154], ["C", 0.1611, 0.163, 0.0137], ["C", 0.3273, 0.4967, 0.0133], ["C", 0.4959, 0.8332, 0.0135], ["C", 0.4947, 0.3297, 0.0144], ["C", 0.6609, 0.665, 0.0136], ["C", 0.8297, 0.0001, 0.0142], ["C", 0.663, 0.1661, 0.0126], ["C", 0.8303, 0.5018, 0.013], ["C", 0.9926, 0.8311, 0.013], ["C", 0.9961, 0.3343, 0.0134], ["Si", 0.1663, 0.6661, 0.056], ["Si", 0.3334, 0.0, 0.0565], ["Si", 0.1655, 0.1659, 0.0557], ["Si", 0.332, 0.4992, 0.0556], ["Si", 0.4992, 0.8335, 0.0557], ["Si", 0.499, 0.3325, 0.056], ["Si", 0.666, 0.6663, 0.0558], ["Si", 0.8331, 0.0004, 0.0559], ["Si", 0.6661, 0.1665, 0.0553], ["Si", 0.8331, 0.5008, 0.0554], ["Si", 0.998, 0.8327, 0.0556], ["Si", 0.9994, 0.3337, 0.0555], ["C", 0.1667, 0.5, 0.0697], ["C", 0.3333, 0.8333, 0.0697], ["C", 0.1667, 1.0, 0.0697], ["C", 0.3333, 0.3333, 0.0697], ["C", 0.5, 0.6667, 0.0697], ["C", 0.5, 0.1667, 0.0697], ["C", 0.6667, 0.5, 0.0697], ["C", 0.8333, 0.8333, 0.0697], ["C", 0.6667, 1.0, 0.0697], ["C", 0.8333, 0.3333, 0.0697], ["C", 0.0, 0.6667, 0.0697], ["C", 0.0, 0.1667, 0.0697], ["Si", 0.1667, 0.5, 0.1117], ["Si", 0.3333, 0.8333, 0.1117], ["Si", 0.1667, 1.0, 0.1117], ["Si", 0.3333, 0.3333, 0.1117], ["Si", 0.5, 0.6667, 0.1117], ["Si", 0.5, 0.1667, 0.1117], ["Si", 0.6667, 0.5, 0.1117], ["Si", 0.8333, 0.8333, 0.1117], ["Si", 0.6667, 1.0, 0.1117], ["Si", 0.8333, 0.3333, 0.1117], ["Si", 0.0, 0.6667, 0.1117], ["Si", 0.0, 0.1667, 0.1117], ["C", 0.1667, 0.6667, 0.1257], ["C", 0.3333, 0.0, 0.1257], ["C", 0.1667, 0.1667, 0.1257], ["C", 0.3333, 0.5, 0.1257], ["C", 0.5, 0.8333, 0.1257], ["C", 0.5, 0.3333, 0.1257], ["C", 0.6667, 0.6667, 0.1257], ["C", 0.8333, 0.0, 0.1257], ["C", 0.6667, 0.1667, 0.1257], ["C", 0.8333, 0.5, 0.1257], ["C", 0.0, 0.8333, 0.1257], ["C", 0.0, 0.3333, 0.1257], ["Si", 0.1667, 0.6667, 0.1675], ["Si", 0.3333, 0.0, 0.1675], ["Si", 0.1667, 0.1667, 0.1675], ["Si", 0.3333, 0.5, 0.1675], ["Si", 0.5, 0.8333, 0.1675], ["Si", 0.5, 0.3333, 0.1675], ["Si", 0.6667, 0.6667, 0.1675], ["Si", 0.8333, 0.0, 0.1675], ["Si", 0.6667, 0.1667, 0.1675], ["Si", 0.8333, 0.5, 0.1675], ["Si", 0.0, 0.8333, 0.1675], ["Si", 0.0, 0.3333, 0.1675], ["C", 1.0, 0.5, 0.1814], ["C", 0.1667, 0.8333, 0.1814], ["C", 0.0, 0.0, 0.1814], ["C", 0.1667, 0.3333, 0.1814], ["C", 0.3333, 0.6667, 0.1814], ["C", 0.3333, 0.1667, 0.1814], ["C", 0.5, 0.5, 0.1814], ["C", 0.6667, 0.8333, 0.1814], ["C", 0.5, 1.0, 0.1814], ["C", 0.6667, 0.3333, 0.1814], ["C", 0.8333, 0.6667, 0.1814], ["C", 0.8333, 0.1667, 0.1814], ["Si", 1.0, 0.5, 0.2234], ["Si", 0.1667, 0.8333, 0.2234], ["Si", 0.0, 0.0, 0.2234], ["Si", 0.1667, 0.3333, 0.2234], ["Si", 0.3333, 0.6667, 0.2234], ["Si", 0.3333, 0.1667, 0.2234], ["Si", 0.5, 0.5, 0.2234], ["Si", 0.6667, 0.8333, 0.2234], ["Si", 0.5, 1.0, 0.2234], ["Si", 0.6667, 0.3333, 0.2234], ["Si", 0.8333, 0.6667, 0.2234], ["Si", 0.8333, 0.1667, 0.2234], ["C", 0.1667, 0.6667, 0.2374], ["C", 0.3333, 0.0, 0.2374], ["C", 0.1667, 0.1667, 0.2374], ["C", 0.3333, 0.5, 0.2374], ["C", 0.5, 0.8333, 0.2374], ["C", 0.5, 0.3333, 0.2374], ["C", 0.6667, 0.6667, 0.2374], ["C", 0.8333, 0.0, 0.2374], ["C", 0.6667, 0.1667, 0.2374], ["C", 0.8333, 0.5, 0.2374], ["C", 0.0, 0.8333, 0.2374], ["C", 0.0, 0.3333, 0.2374], ["H", 0.1667, 0.6667, 0.2611], ["H", 0.3333, 0.0, 0.2611], ["H", 0.1667, 0.1667, 0.2611], ["H", 0.3333, 0.5, 0.2611], ["H", 0.5, 0.8333, 0.2611], ["H", 0.5, 0.3333, 0.2611], ["H", 0.6667, 0.6667, 0.2611], ["H", 0.8333, 0.0, 0.2611], ["H", 0.6667, 0.1667, 0.2611], ["H", 0.8333, 0.5, 0.2611], ["H", 0.0, 0.8333, 0.2611], ["H", 0.0, 0.3333, 0.2611], ["Ti", 0.5095, 0.4007, 0.8223], ["O", 0.8225, 0.6425, 0.6432], ["O", 0.3292, 0.6496, 0.8839], ["Ti", 0.1707, 0.6623, 0.7141], ["O", 0.3311, 0.2849, 0.8089], ["Ga", 0.3111, 0.9777, 0.6701], ["O", 0.5152, 0.5619, 0.8523], ["O", 0.1704, 0.839, 0.9662], ["O", 0.2311, 0.8034, 0.917], ["Ti", 0.8477, 0.0079, 0.6731], ["O", 0.1792, 0.1747, 0.7474], ["O", 0.1224, 0.9598, 0.8091], ["O", 0.9945, 0.3234, 0.7417], ["O", 0.323, 0.3729, 0.8957], ["O", 0.4776, 0.8587, 0.7482], ["O", 0.2342, 0.5424, 0.7878], ["O", 0.0418, 0.86, 0.7463], ["O", 0.2458, 0.5505, 0.7033], ["O", 0.5245, 0.6181, 0.6958], ["O", 0.6304, 0.598, 0.8023], ["O", 0.8256, 0.8361, 0.6931], ["Ti", 0.8374, 0.4862, 0.6698], ["O", 0.4916, 0.0127, 0.6442], ["O", 0.139, 0.302, 0.9636], ["Ti", 0.8606, 0.3652, 0.7295], ["O", 0.8412, 0.1662, 0.963], ["O", 0.5195, 0.2994, 0.8528], ["O", 0.9805, 0.5016, 0.6442], ["O", 0.2306, 0.1616, 0.861], ["O", 0.808, 0.1374, 0.6441], ["Ga", 0.7233, 0.2587, 0.7919], ["Ti", 0.7582, 0.8001, 0.9363], ["Ti", 0.2567, 0.7692, 0.8777], ["O", 0.6534, 0.8931, 0.8525], ["Ti", 0.0859, 0.3894, 0.8082], ["O", 0.3183, 0.1387, 0.9646], ["Ti", 0.6522, 0.1354, 0.6709], ["O", 0.0045, 0.1329, 0.694], ["O", 0.0932, 0.7352, 0.8576], ["Ga", 0.1705, 0.674, 0.9481], ["O", 0.3086, 0.3339, 0.6926], ["Ga", 0.8401, 0.955, 0.8676], ["O", 0.8319, 0.4708, 0.756], ["Ga", 0.1355, 0.2729, 0.8751], ["O", 0.3346, 0.6408, 0.6454], ["O", 0.4044, 0.9268, 0.8608], ["Ga", 0.9954, 0.7872, 0.8328], ["O", 0.494, 0.0889, 0.6976], ["Ga", 0.5827, 0.5128, 0.7194], ["O", 0.8007, 0.6658, 0.9605], ["Ti", 0.3526, 0.7331, 0.7793], ["O", 0.4761, 0.9997, 0.963], ["Ti", 0.5131, 0.9295, 0.8297], ["O", 0.7145, 0.5346, 0.6903], ["O", 0.1918, 0.3384, 0.6447], ["O", 0.7261, 0.656, 0.7465], ["O", 0.228, 0.0633, 0.695], ["Ga", 0.3311, 0.1987, 0.7249], ["Ti", 0.6287, 0.7213, 0.8307], ["O", 0.6968, 0.8327, 0.6444], ["Ti", 0.7682, 0.5648, 0.7799], ["O", 0.3669, 0.091, 0.9073], ["O", 0.3148, 0.1501, 0.6439], ["Ga", 0.4418, 0.5697, 0.8909], ["Ti", 0.1763, 0.1778, 0.671], ["O", 0.1542, 0.3933, 0.8443], ["O", 0.0151, 0.2377, 0.9062], ["O", 0.5699, 0.3819, 0.9086], ["O", 0.6629, 0.3543, 0.964], ["O", 0.77, 0.306, 0.6927], ["Ti", 0.3446, 0.5168, 0.6745], ["O", 0.9729, 0.5448, 0.7046], ["O", 0.2681, 0.823, 0.6963], ["O", 0.6124, 0.6529, 0.9153], ["O", 0.1741, 0.848, 0.644], ["O", 0.9303, 0.68, 0.7988], ["O", 0.3221, 0.6637, 0.9637], ["O", 0.0531, 0.2065, 0.7942], ["O", 0.3256, 0.8583, 0.8016], ["O", 0.6868, 0.1861, 0.752], ["Ti", 0.6278, 0.4767, 0.942], ["O", 0.509, 0.7697, 0.8072], ["Ti", 0.1879, 0.889, 0.7711], ["O", 0.6846, 0.3245, 0.6442], ["O", 0.9752, 0.9934, 0.9623], ["Ti", 0.3286, 0.9995, 0.9424], ["O", 0.8319, 0.7968, 0.8453], ["O", 0.35, 0.0361, 0.7521], ["O", 0.5084, 0.5193, 0.644], ["O", 0.0035, 0.0281, 0.6439], ["Ga", 0.6787, 0.6666, 0.666], ["Ti", 0.4078, 0.2518, 0.8861], ["O", 0.007, 0.5212, 0.9628], ["Ti", 0.9868, 0.1633, 0.9423], ["O", 0.5006, 0.3448, 0.7382], ["Ti", 0.869, 0.8353, 0.7325], ["O", 0.9868, 0.1062, 0.8491], ["O", 0.7021, 0.0254, 0.6929], ["O", 0.6185, 0.0966, 0.8138], ["O", 0.8624, 0.9808, 0.7505], ["O", 0.8459, 0.9412, 0.9083], ["O", 0.1896, 0.7262, 0.7552], ["Ti", 0.5143, 0.0332, 0.736], ["O", 0.4896, 0.4807, 0.9645], ["Ti", 0.0176, 0.1686, 0.7529], ["Ti", 0.1515, 0.1364, 0.8232], ["O", 0.6452, 0.3779, 0.7989], ["O", 0.6662, 0.8403, 0.9643], ["O", 0.9069, 0.3597, 0.8059]]}, "structure_after_r2scan": {"lattice_angstrom": [[9.228, 5.328, 0.0], [-9.228, 5.328, 0.0], [0.0, 0.0, 45.087]], "sites_fractional": [["Si", 0.0023, 0.502, 0.6076], ["Si", 0.1693, 0.8347, 0.6086], ["Si", 0.0027, 0.004, 0.6076], ["Si", 0.1738, 0.3356, 0.6082], ["Si", 0.3352, 0.6632, 0.6091], ["Si", 0.333, 0.1653, 0.6074], ["Si", 0.5039, 0.5031, 0.6077], ["Si", 0.6736, 0.8336, 0.6084], ["Si", 0.4996, 0.0017, 0.6075], ["Si", 0.6717, 0.3332, 0.6078], ["Si", 0.8366, 0.6647, 0.6068], ["Si", 0.8322, 0.1624, 0.6081], ["C", 0.1702, 0.6675, 0.5946], ["C", 0.3346, 0.0002, 0.5933], ["C", 0.1689, 0.1681, 0.5935], ["C", 0.3367, 0.5004, 0.5934], ["C", 0.5032, 0.8339, 0.596], ["C", 0.5031, 0.3338, 0.5952], ["C", 0.6704, 0.6674, 0.5935], ["C", 0.8354, 0.0002, 0.5935], ["C", 0.6683, 0.1659, 0.5938], ["C", 0.8354, 0.4989, 0.593], ["C", 0.0021, 0.835, 0.5947], ["C", 0.002, 0.3322, 0.5958], ["Si", 0.1675, 0.6669, 0.5525], ["Si", 0.3333, 0.9998, 0.5519], ["Si", 0.1669, 0.1669, 0.5519], ["Si", 0.3337, 0.4999, 0.552], ["Si", 0.5004, 0.8332, 0.5528], ["Si", 0.5006, 0.3334, 0.5525], ["Si", 0.6672, 0.6669, 0.5519], ["Si", 0.8335, 0.9999, 0.5519], ["Si", 0.6669, 0.1665, 0.552], ["Si", 0.8334, 0.4996, 0.5517], ["Si", 0.0003, 0.8338, 0.5523], ["Si", 0.0003, 0.3329, 0.5527], ["C", 0.1667, 0.5, 0.5381], ["C", 0.3333, 0.8333, 0.5381], ["C", 0.1667, 1.0, 0.5381], ["C", 0.3333, 0.3333, 0.5381], ["C", 0.5, 0.6667, 0.5381], ["C", 0.5, 0.1667, 0.5381], ["C", 0.6667, 0.5, 0.5381], ["C", 0.8333, 0.8333, 0.5381], ["C", 0.6667, 1.0, 0.5381], ["C", 0.8333, 0.3333, 0.5381], ["C", 0.0, 0.6667, 0.5381], ["C", 0.0, 0.1667, 0.5381], ["Si", 0.1667, 0.5, 0.4961], ["Si", 0.3333, 0.8333, 0.4961], ["Si", 0.1667, 1.0, 0.4961], ["Si", 0.3333, 0.3333, 0.4961], ["Si", 0.5, 0.6667, 0.4961], ["Si", 0.5, 0.1667, 0.4961], ["Si", 0.6667, 0.5, 0.4961], ["Si", 0.8333, 0.8333, 0.4961], ["Si", 0.6667, 1.0, 0.4961], ["Si", 0.8333, 0.3333, 0.4961], ["Si", 0.0, 0.6667, 0.4961], ["Si", 0.0, 0.1667, 0.4961], ["C", 0.1667, 0.6667, 0.4821], ["C", 0.3333, 0.0, 0.4821], ["C", 0.1667, 0.1667, 0.4821], ["C", 0.3333, 0.5, 0.4821], ["C", 0.5, 0.8333, 0.4821], ["C", 0.5, 0.3333, 0.4821], ["C", 0.6667, 0.6667, 0.4821], ["C", 0.8333, 0.0, 0.4821], ["C", 0.6667, 0.1667, 0.4821], ["C", 0.8333, 0.5, 0.4821], ["C", 0.0, 0.8333, 0.4821], ["C", 0.0, 0.3333, 0.4821], ["Si", 0.1667, 0.6667, 0.4403], ["Si", 0.3333, 0.0, 0.4403], ["Si", 0.1667, 0.1667, 0.4403], ["Si", 0.3333, 0.5, 0.4403], ["Si", 0.5, 0.8333, 0.4403], ["Si", 0.5, 0.3333, 0.4403], ["Si", 0.6667, 0.6667, 0.4403], ["Si", 0.8333, 0.0, 0.4403], ["Si", 0.6667, 0.1667, 0.4403], ["Si", 0.8333, 0.5, 0.4403], ["Si", 0.0, 0.8333, 0.4403], ["Si", 0.0, 0.3333, 0.4403], ["C", 1.0, 0.5, 0.4264], ["C", 0.1667, 0.8333, 0.4264], ["C", 0.0, 0.0, 0.4264], ["C", 0.1667, 0.3333, 0.4264], ["C", 0.3333, 0.6667, 0.4264], ["C", 0.3333, 0.1667, 0.4264], ["C", 0.5, 0.5, 0.4264], ["C", 0.6667, 0.8333, 0.4264], ["C", 0.5, 1.0, 0.4264], ["C", 0.6667, 0.3333, 0.4264], ["C", 0.8333, 0.6667, 0.4264], ["C", 0.8333, 0.1667, 0.4264], ["Si", 1.0, 0.5, 0.3844], ["Si", 0.1667, 0.8333, 0.3844], ["Si", 0.0, 0.0, 0.3844], ["Si", 0.1667, 0.3333, 0.3844], ["Si", 0.3333, 0.6667, 0.3844], ["Si", 0.3333, 0.1667, 0.3844], ["Si", 0.5, 0.5, 0.3844], ["Si", 0.6667, 0.8333, 0.3844], ["Si", 0.5, 1.0, 0.3844], ["Si", 0.6667, 0.3333, 0.3844], ["Si", 0.8333, 0.6667, 0.3844], ["Si", 0.8333, 0.1667, 0.3844], ["C", 0.1667, 0.6667, 0.3704], ["C", 0.3333, 0.0, 0.3704], ["C", 0.1667, 0.1667, 0.3704], ["C", 0.3333, 0.5, 0.3704], ["C", 0.5, 0.8333, 0.3704], ["C", 0.5, 0.3333, 0.3704], ["C", 0.6667, 0.6667, 0.3704], ["C", 0.8333, 0.0, 0.3704], ["C", 0.6667, 0.1667, 0.3704], ["C", 0.8333, 0.5, 0.3704], ["C", 0.0, 0.8333, 0.3704], ["C", 0.0, 0.3333, 0.3704], ["H", 0.1667, 0.6667, 0.3467], ["H", 0.3333, 0.0, 0.3467], ["H", 0.1667, 0.1667, 0.3467], ["H", 0.3333, 0.5, 0.3467], ["H", 0.5, 0.8333, 0.3467], ["H", 0.5, 0.3333, 0.3467], ["H", 0.6667, 0.6667, 0.3467], ["H", 0.8333, 0.0, 0.3467], ["H", 0.6667, 0.1667, 0.3467], ["H", 0.8333, 0.5, 0.3467], ["H", 0.0, 0.8333, 0.3467], ["H", 0.0, 0.3333, 0.3467], ["Si", 0.9999, 0.5035, 0.9988], ["Si", 0.1656, 0.8346, 0.0022], ["Si", 0.9949, 0.9988, 0.9993], ["Si", 0.1619, 0.3296, 0.9997], ["Si", 0.3312, 0.6653, 0.9997], ["Si", 0.329, 0.1621, 0.0005], ["Si", 0.4942, 0.4953, 0.0006], ["Si", 0.6636, 0.8346, 0.0006], ["Si", 0.4962, 0.9994, 0.9998], ["Si", 0.6644, 0.3349, 0.0001], ["Si", 0.8278, 0.6663, 0.9989], ["Si", 0.8327, 0.1676, 0.9991], ["C", 0.1654, 0.667, 0.0145], ["C", 0.332, 0.9995, 0.0153], ["C", 0.163, 0.1638, 0.0137], ["C", 0.3294, 0.4974, 0.0133], ["C", 0.4976, 0.8333, 0.0135], ["C", 0.4961, 0.3301, 0.0142], ["C", 0.6626, 0.6656, 0.0135], ["C", 0.8309, 0.0006, 0.014], ["C", 0.6652, 0.167, 0.0125], ["C", 0.8322, 0.5021, 0.013], ["C", 0.9952, 0.8322, 0.0129], ["C", 0.9978, 0.3352, 0.0132], ["Si", 0.1665, 0.6663, 0.0559], ["Si", 0.3335, 1.0, 0.0564], ["Si", 0.1658, 0.1659, 0.0556], ["Si", 0.3323, 0.4992, 0.0556], ["Si", 0.4994, 0.8334, 0.0556], ["Si", 0.499, 0.3323, 0.0559], ["Si", 0.6661, 0.6664, 0.0556], ["Si", 0.8332, 0.0004, 0.0557], ["Si", 0.6665, 0.1666, 0.0553], ["Si", 0.8335, 0.5008, 0.0554], ["Si", 0.9985, 0.8328, 0.0556], ["Si", 0.9996, 0.3339, 0.0553], ["C", 0.1667, 0.5, 0.0697], ["C", 0.3333, 0.8333, 0.0697], ["C", 0.1667, 1.0, 0.0697], ["C", 0.3333, 0.3333, 0.0697], ["C", 0.5, 0.6667, 0.0697], ["C", 0.5, 0.1667, 0.0697], ["C", 0.6667, 0.5, 0.0697], ["C", 0.8333, 0.8333, 0.0697], ["C", 0.6667, 1.0, 0.0697], ["C", 0.8333, 0.3333, 0.0697], ["C", 0.0, 0.6667, 0.0697], ["C", 0.0, 0.1667, 0.0697], ["Si", 0.1667, 0.5, 0.1117], ["Si", 0.3333, 0.8333, 0.1117], ["Si", 0.1667, 1.0, 0.1117], ["Si", 0.3333, 0.3333, 0.1117], ["Si", 0.5, 0.6667, 0.1117], ["Si", 0.5, 0.1667, 0.1117], ["Si", 0.6667, 0.5, 0.1117], ["Si", 0.8333, 0.8333, 0.1117], ["Si", 0.6667, 1.0, 0.1117], ["Si", 0.8333, 0.3333, 0.1117], ["Si", 0.0, 0.6667, 0.1117], ["Si", 0.0, 0.1667, 0.1117], ["C", 0.1667, 0.6667, 0.1257], ["C", 0.3333, 0.0, 0.1257], ["C", 0.1667, 0.1667, 0.1257], ["C", 0.3333, 0.5, 0.1257], ["C", 0.5, 0.8333, 0.1257], ["C", 0.5, 0.3333, 0.1257], ["C", 0.6667, 0.6667, 0.1257], ["C", 0.8333, 0.0, 0.1257], ["C", 0.6667, 0.1667, 0.1257], ["C", 0.8333, 0.5, 0.1257], ["C", 0.0, 0.8333, 0.1257], ["C", 0.0, 0.3333, 0.1257], ["Si", 0.1667, 0.6667, 0.1675], ["Si", 0.3333, 0.0, 0.1675], ["Si", 0.1667, 0.1667, 0.1675], ["Si", 0.3333, 0.5, 0.1675], ["Si", 0.5, 0.8333, 0.1675], ["Si", 0.5, 0.3333, 0.1675], ["Si", 0.6667, 0.6667, 0.1675], ["Si", 0.8333, 0.0, 0.1675], ["Si", 0.6667, 0.1667, 0.1675], ["Si", 0.8333, 0.5, 0.1675], ["Si", 0.0, 0.8333, 0.1675], ["Si", 0.0, 0.3333, 0.1675], ["C", 1.0, 0.5, 0.1814], ["C", 0.1667, 0.8333, 0.1814], ["C", 0.0, 0.0, 0.1814], ["C", 0.1667, 0.3333, 0.1814], ["C", 0.3333, 0.6667, 0.1814], ["C", 0.3333, 0.1667, 0.1814], ["C", 0.5, 0.5, 0.1814], ["C", 0.6667, 0.8333, 0.1814], ["C", 0.5, 1.0, 0.1814], ["C", 0.6667, 0.3333, 0.1814], ["C", 0.8333, 0.6667, 0.1814], ["C", 0.8333, 0.1667, 0.1814], ["Si", 1.0, 0.5, 0.2234], ["Si", 0.1667, 0.8333, 0.2234], ["Si", 0.0, 0.0, 0.2234], ["Si", 0.1667, 0.3333, 0.2234], ["Si", 0.3333, 0.6667, 0.2234], ["Si", 0.3333, 0.1667, 0.2234], ["Si", 0.5, 0.5, 0.2234], ["Si", 0.6667, 0.8333, 0.2234], ["Si", 0.5, 1.0, 0.2234], ["Si", 0.6667, 0.3333, 0.2234], ["Si", 0.8333, 0.6667, 0.2234], ["Si", 0.8333, 0.1667, 0.2234], ["C", 0.1667, 0.6667, 0.2374], ["C", 0.3333, 0.0, 0.2374], ["C", 0.1667, 0.1667, 0.2374], ["C", 0.3333, 0.5, 0.2374], ["C", 0.5, 0.8333, 0.2374], ["C", 0.5, 0.3333, 0.2374], ["C", 0.6667, 0.6667, 0.2374], ["C", 0.8333, 0.0, 0.2374], ["C", 0.6667, 0.1667, 0.2374], ["C", 0.8333, 0.5, 0.2374], ["C", 0.0, 0.8333, 0.2374], ["C", 0.0, 0.3333, 0.2374], ["H", 0.1667, 0.6667, 0.2611], ["H", 0.3333, 0.0, 0.2611], ["H", 0.1667, 0.1667, 0.2611], ["H", 0.3333, 0.5, 0.2611], ["H", 0.5, 0.8333, 0.2611], ["H", 0.5, 0.3333, 0.2611], ["H", 0.6667, 0.6667, 0.2611], ["H", 0.8333, 0.0, 0.2611], ["H", 0.6667, 0.1667, 0.2611], ["H", 0.8333, 0.5, 0.2611], ["H", 0.0, 0.8333, 0.2611], ["H", 0.0, 0.3333, 0.2611], ["Ti", 0.5355, 0.397, 0.8218], ["O", 0.8301, 0.6465, 0.6432], ["O", 0.3484, 0.6527, 0.8825], ["Ti", 0.1996, 0.6815, 0.7115], ["O", 0.357, 0.2824, 0.8085], ["Ga", 0.317, 0.9802, 0.6678], ["O", 0.5375, 0.5615, 0.8524], ["O", 0.1744, 0.8398, 0.9656], ["O", 0.2463, 0.8054, 0.9166], ["Ti", 0.8573, 0.0111, 0.6726], ["O", 0.206, 0.173, 0.7448], ["O", 0.1458, 0.9617, 0.8082], ["O", 0.028, 0.3318, 0.7405], ["O", 0.34, 0.3748, 0.895], ["O", 0.5117, 0.856, 0.7474], ["O", 0.2609, 0.5437, 0.7864], ["O", 0.066, 0.8557, 0.7442], ["O", 0.2639, 0.5618, 0.703], ["O", 0.5367, 0.6228, 0.6955], ["O", 0.6543, 0.5952, 0.8025], ["O", 0.8371, 0.8424, 0.6929], ["Ti", 0.8552, 0.4967, 0.6701], ["O", 0.4961, 0.0214, 0.6444], ["O", 0.1446, 0.3048, 0.9636], ["Ti", 0.8984, 0.378, 0.7277], ["O", 0.8466, 0.1687, 0.9626], ["O", 0.5436, 0.299, 0.8528], ["O", 0.9898, 0.5071, 0.6436], ["O", 0.2535, 0.1643, 0.8609], ["O", 0.8089, 0.1355, 0.6448], ["Ga", 0.7477, 0.256, 0.7893], ["Ti", 0.7688, 0.8057, 0.9368], ["Ti", 0.2799, 0.7758, 0.8773], ["O", 0.6753, 0.8921, 0.8515], ["Ti", 0.1107, 0.3891, 0.8065], ["O", 0.321, 0.1379, 0.9643], ["Ti", 0.657, 0.1545, 0.6701], ["O", 0.0118, 0.1347, 0.6944], ["O", 0.1184, 0.7393, 0.8564], ["Ga", 0.1755, 0.6758, 0.9478], ["O", 0.3194, 0.3441, 0.6914], ["Ga", 0.8606, 0.9543, 0.8671], ["O", 0.8552, 0.4668, 0.7555], ["Ga", 0.1534, 0.2704, 0.8746], ["O", 0.3383, 0.6438, 0.645], ["O", 0.429, 0.9304, 0.8597], ["Ga", 0.0187, 0.7891, 0.8313], ["O", 0.5222, 0.1238, 0.6989], ["Ga", 0.5922, 0.515, 0.7189], ["O", 0.8065, 0.668, 0.9608], ["Ti", 0.3803, 0.7334, 0.7777], ["O", 0.4825, 0.0004, 0.9632], ["Ti", 0.536, 0.9297, 0.8285], ["O", 0.7261, 0.5374, 0.6903], ["O", 0.1981, 0.3409, 0.6446], ["O", 0.7471, 0.6575, 0.7458], ["O", 0.2469, 0.069, 0.6946], ["Ga", 0.3661, 0.1773, 0.7268], ["Ti", 0.6509, 0.7194, 0.8304], ["O", 0.702, 0.835, 0.6449], ["Ti", 0.7879, 0.563, 0.7786], ["O", 0.3859, 0.0944, 0.9073], ["O", 0.3177, 0.1517, 0.6437], ["Ga", 0.4596, 0.571, 0.8902], ["Ti", 0.1916, 0.1874, 0.672], ["O", 0.1764, 0.3874, 0.8426], ["O", 0.0322, 0.2352, 0.9056], ["O", 0.587, 0.3919, 0.9081], ["O", 0.6658, 0.3552, 0.9641], ["O", 0.803, 0.3181, 0.6914], ["Ti", 0.3572, 0.5219, 0.6728], ["O", 0.9971, 0.5627, 0.7037], ["O", 0.3168, 0.847, 0.6952], ["O", 0.6259, 0.6571, 0.9154], ["O", 0.1747, 0.8435, 0.6442], ["O", 0.9479, 0.677, 0.798], ["O", 0.3247, 0.6637, 0.9638], ["O", 0.0836, 0.2087, 0.7925], ["O", 0.3506, 0.8576, 0.8001], ["O", 0.7218, 0.183, 0.7496], ["Ti", 0.6354, 0.481, 0.9424], ["O", 0.5323, 0.7683, 0.8067], ["Ti", 0.2201, 0.893, 0.7691], ["O", 0.6907, 0.3282, 0.6446], ["O", 0.9783, 0.9951, 0.9623], ["Ti", 0.3379, 0.0014, 0.9424], ["O", 0.8543, 0.796, 0.8449], ["O", 0.375, 0.0324, 0.7509], ["O", 0.5141, 0.5233, 0.644], ["O", 0.0049, 0.0299, 0.6442], ["Ga", 0.6886, 0.6702, 0.6661], ["Ti", 0.4289, 0.2554, 0.8859], ["O", 0.0107, 0.5242, 0.9625], ["Ti", 0.9943, 0.1667, 0.9423], ["O", 0.5163, 0.3497, 0.7383], ["Ti", 0.8943, 0.8369, 0.7318], ["O", 0.0085, 0.1039, 0.8483], ["O", 0.6968, 0.0288, 0.6957], ["O", 0.6427, 0.0953, 0.812], ["O", 0.8928, 0.9833, 0.7503], ["O", 0.8591, 0.9401, 0.9078], ["O", 0.2216, 0.7303, 0.7528], ["Ti", 0.5783, 0.025, 0.7284], ["O", 0.4943, 0.4822, 0.9642], ["Ti", 0.0488, 0.1726, 0.7509], ["Ti", 0.1748, 0.1382, 0.8224], ["O", 0.668, 0.374, 0.7975], ["O", 0.6691, 0.8411, 0.9639], ["O", 0.9306, 0.3552, 0.8042]]}, "definitions": "The barrier for holes is the channel's valence edge less the insulator's, and that for electrons is the insulator's conduction edge less the channel's. By our own rule, the glass's valence edge passes over one filled level for every 20 anions, which in oxides usually puts it 0.2 to 0.7 eV under the highest, and with nitrogen can put it further. Its conduction edge passes over up to as many empty levels that are spread over fewer than ten atoms.", "run_times": ["r²SCAN and HSE06 on the channel's crystal (8 atoms): 8 s on 16 vCPUs (Intel Xeon).", "melt, quench and vibrations of the glass with PET-MAD, 6 runs (114 atoms): 1,503 to 3,183 s each on 4 vCPUs (AMD EPYC, Intel Xeon).", "r²SCAN relaxation of the glass in the DFT code, 6 runs (114 atoms): 190 to 636 s each on 16 vCPUs (AMD EPYC).", "levels of the glass in the DFT code, once with HSE06 and twice with dielectric-dependent PBE0, 6 runs (114 atoms): 344 to 808 s each on 16 vCPUs (AMD EPYC).", "melt and quench of the insulator on the channel with PET-MAD, 10 runs (277 atoms): 732 to 2,500 s each on 16 vCPUs (AMD EPYC, Intel Xeon).", "r²SCAN relaxation of the stack in the DFT code, 10 runs (373 atoms): 135 to 520 s each on 16 vCPUs (AMD EPYC, Intel Xeon)."]}